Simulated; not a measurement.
{"layers_of": "Cp", "formula": "C5H5", "series": "Only the coverage changes.", "abbreviations": {"Cp": "cyclopentadienyl, C5H5"}, "face": "RhAl(110)", "about": "Part of a network of reactions for the thermal atomic layer deposition of RhAl on itself. The slab was cut from the crystal at rev-vdW-DF2's lattice (a = 2.990 Å), and is 6.4 Å thick, with its lowest 50% of atoms held and Al and Rh outermost. In rev-vdW-DF2 it had the lowest surface energy of 8 endings of 5 low-index faces that aren't polar, each in its smallest cell, at chemical potentials midway between those of the film's equilibria with its two neighbouring solids. In rev-vdW-DF2's tests of this slab with Cl, CO and an adatom, a finer k-mesh than the energies' moved an energy of adsorption by up to 0.04 eV (2.3%), a wider cell (where the site was the same) by 0.009 eV (0.5%), and more held layers by 0.06 eV (3.7%), where the percentages are of those energies' mean size.", "method": "Plane-wave PAW DFT in our DFT code. rev-vdW-DF2 made the structures and vibrations, from starts that learned potentials proposed, and r²SCAN+rVV10, optB88-vdW and RPBE are single points on those structures. optB88-vdW is close kin to rev-vdW-DF2, so their agreement shows little. RPBE has no dispersion, so it binds large fragments too weakly, to the slab and to each other. A star marks what is adsorbed. Energies are electronic, with no zero-point energy unless they say so. PET-MAD ran with D3 dispersion. The slab is Al32Rh32, with its lowest 32 atoms held, in a cell of 1.01 nm² by 25 Å, with a dipole correction. Its k-mesh is 2×2 shifted for structures and 3×3 for energies, which are extrapolated from a Gaussian smearing of 0.2 eV. Each energy had a search for lower electronic states. rev-vdW-DF2's also tested for a magnet, and the other methods have spin only where it found one. Each layer is the lowest that was found with every copy whole and touching the slab, and with no atom of the slab over about 1.8 Å from its site. It has to repeat with the cell, so an order that doesn't fit is missed. Copies may not come within bonding distance, of about 1.25 single bonds, except by metal, Si or B atoms, or as bare P. Nothing here tests a layer against breaking up, or against a compound of the film. The cell holds only a few copies, and some counts can't pack evenly in it. So where the binding jumps, and by how much, depends on the cell as well as on the ligand. ", "known_errors": ["Against 9 binding energies of H, O and small molecules on Ru, Rh and Ir, derived from measurements, the mean absolute error was 0.33 eV (29% of the mean size) in rev-vdW-DF2, 0.49 (43%) in r²SCAN+rVV10, 0.33 (29%) in optB88-vdW and 0.29 (25%) in RPBE. In rev-vdW-DF2, all of them were too strong. RPBE's error is mostly that of NH₃ and two alkanes, which it binds too weakly or not at all. In rev-vdW-DF2, 7 differences between them of over 0.2 eV (0.61 on average) were 25% off, and 100% had the right sign. So rev-vdW-DF2 missed our pass mark (0.2 eV and 25%, with differences under 50% off and 85% right in sign). Trends between faces are barely tested. No measured case had a halogen, a precursor or a large ligand, or was on Mo or a compound.", "Against the 7 densest layers seen in vacuum on Ru and Rh, the mean absolute error was 0.10 of a layer (17% of the mean size) in rev-vdW-DF2, 0.14 (23%) in r²SCAN+rVV10, 0.10 (17%) in optB88-vdW and 0.08 (14%) in RPBE. Ours end where one more molecule binds by under 30 kT, partly at assumed temperatures, and Cl's and Br's were 56% and 31% too dense in rev-vdW-DF2, though slow sticking may limit the measured ones. Against 2 measured falls of binding with coverage on Ru, the mean absolute error was 0.18 eV (41% of the mean size) in rev-vdW-DF2, 0.15 (34%) in r²SCAN+rVV10, 0.18 (40%) in optB88-vdW and 0.07 (16%) in RPBE. So rev-vdW-DF2 met our pass mark (20% in the layers, and 0.2 eV and 50% in the falls). No measured case was of a large ligand, or on Mo or a compound.", "For 42 random fragments and faces, a search twice as long from another seed differed by 0.010 eV a copy on average over 216 counts (4% of their mean change with coverage), and 0.24 at worst, where no atom of the slab had moved by over 0.8 Å. Where one had, it was 0.037 eV a copy on average over 69 counts (11% of their mean change with coverage), and 0.23 at worst.", "In 54 random cases with no spin in the narrower cells, VASP's r²SCAN+rVV10 gave the changes in a copy's mean energy with coverage within 0.011 eV of this program's on average (2.4% of their mean size), and 0.05 eV at worst."], "search": "At each count the learned potential PET-MAD began 64 to 96 relaxations, of ordered and random arrangements and of changes to the lowest. Another learned potential also ranked the lowest, with short anneals. DFT relaxed up to 6 of each count, and a lower one may exist.", "reaction": "5 CH4(g) → (Cp)* + 7.5 H2(g)", "how_to_read": "A further copy's energy is the mean for those added since the row before. Structures have z from the clean slab's highest atom, and leave out H. Distances between copies leave out H.", "clean_face_in_rev-vdW-DF2": {"sides_Å": [[10.36, 0.0], [-3.45, 9.76]], "repeats_of_its_smallest_cell": 8, "work_function_eV": 5.05, "highest_atoms_Å": "Al 6.90 6.10 -2.19; Al 1.73 6.10 -2.19; Al 5.18 3.66 -2.19; Al 8.63 1.22 -2.19; Al 0.00 3.66 -2.19; Al 3.45 1.22 -2.19; Al 3.45 8.54 -2.19; Al -1.73 8.54 -2.19; Rh 4.32 6.10 -2.25; Rh -0.86 6.10 -2.25; Rh 2.59 3.66 -2.25; Rh 6.04 1.22 -2.25; Rh 7.77 3.66 -2.25; Rh 0.86 1.22 -2.25; Rh 0.86 8.54 -2.25; Rh 6.04 8.54 -2.25; Al 5.18 7.32 0.00; Al 0.00 7.32 0.00; Al 3.45 4.88 0.00; Al 6.91 2.44 0.00; Al -1.72 4.88 0.00; Al 1.73 2.44 0.00; Al 5.18 0.00 0.00; Al 0.00 0.00 0.00; Rh 6.04 4.88 -0.18; Rh 0.87 4.88 -0.19; Rh 4.32 2.44 -0.19; Rh 7.77 0.00 -0.19; Rh -0.86 2.44 -0.18; Rh 2.59 0.00 -0.19; Rh 2.59 7.32 -0.19; Rh -2.59 7.32 -0.19"}, "layers": [{"copies": 1, "per_nm²": 1.0, "each_further_copy_eV": {"rev-vdW-DF2": 4.88, "r²SCAN+rVV10": 5.49, "optB88-vdW": 4.94, "RPBE": 6.52, "range": "1.64 eV, 30% of their mean size (0.61 eV without RPBE)", "signs": "agree"}, "in_rev-vdW-DF2": {"copies_by_their_bonds": {"C to 1 Rh (×3)": 1}, "bonds_to_the_slab_Å": {"C–Rh": "2.25 to 2.39"}, "mean_bader_charge_e": -0.42, "work_function_eV": 4.43, "largest_move_of_a_slab_atom_Å": 0.15, "structure_Å": "C 5.11 6.60 2.47; C 5.69 5.29 2.20; C 7.10 5.49 2.03; C 7.39 6.93 2.11; C 6.11 7.56 2.44"}}, {"copies": 2, "per_nm²": 2.0, "each_further_copy_eV": {"rev-vdW-DF2": 4.85, "r²SCAN+rVV10": 5.42, "optB88-vdW": 4.94, "RPBE": 6.75, "range": "1.90 eV, 35% of their mean size (0.57 eV without RPBE)", "signs": "agree"}, "mean_of_all_copies_eV": {"rev-vdW-DF2": 4.86, "r²SCAN+rVV10": 5.45, "optB88-vdW": 4.94, "RPBE": 6.63}, "in_rev-vdW-DF2": {"copies_by_their_bonds": {"C to 1 Al; C to 1 Rh (×4)": 2}, "bonds_to_the_slab_Å": {"C–Al": "2.12", "C–Rh": "2.31 to 2.37"}, "to_the_nearest_other_copy_Å": "4.00", "mean_bader_charge_e": -0.71, "work_function_eV": 3.96, "largest_move_of_a_slab_atom_Å": 0.15, "structure_Å": "C -3.14 9.54 2.13; C -3.09 8.07 2.12; C -1.73 7.65 2.09; C -0.88 8.85 2.09; C -1.74 9.99 2.12; C 6.60 2.66 2.13; C 6.54 4.13 2.12; C 5.18 4.56 2.09; C 4.34 3.35 2.09; C 5.19 2.22 2.12"}}, {"copies": 3, "per_nm²": 3.0, "each_further_copy_eV": {"rev-vdW-DF2": 5.32, "r²SCAN+rVV10": 5.91, "optB88-vdW": 5.26, "RPBE": 7.23, "range": "1.97 eV, 33% of their mean size (0.65 eV without RPBE)", "signs": "agree"}, "mean_of_all_copies_eV": {"rev-vdW-DF2": 5.01, "r²SCAN+rVV10": 5.61, "optB88-vdW": 5.04, "RPBE": 6.83}, "in_rev-vdW-DF2": {"copies_by_their_bonds": {"C to 1 Al (×2); C to 1 Rh": 1, "C to 1 Al; C to 1 Rh (×3)": 1, "C to 1 Al; C to 1 Rh (×4)": 1}, "bonds_to_the_slab_Å": {"C–Al": "2.10 to 2.54", "C–Rh": "2.26 to 2.44"}, "to_the_nearest_other_copy_Å": "3.35 to 3.48", "mean_bader_charge_e": -0.6, "work_function_eV": 3.87, "largest_move_of_a_slab_atom_Å": 0.2, "structure_Å": "C 3.71 6.55 2.57; C 4.25 5.25 2.52; C 5.65 5.35 2.21; C 5.97 6.75 2.15; C 4.77 7.48 2.34; C 4.86 1.82 2.22; C 3.44 1.74 2.05; C 3.04 0.33 2.10; C 4.25 -0.40 2.41; C 5.34 0.47 2.45; C -1.42 4.72 2.10; C -0.03 5.19 2.08; C 0.86 4.07 2.05; C 0.04 2.84 2.07; C -1.33 3.24 2.11"}}, {"copies": 4, "per_nm²": 4.0, "each_further_copy_eV": {"rev-vdW-DF2": 5.8, "r²SCAN+rVV10": 6.39, "optB88-vdW": 5.77, "RPBE": 7.93, "range": "2.16 eV, 33% of their mean size (0.62 eV without RPBE)", "signs": "agree"}, "mean_of_all_copies_eV": {"rev-vdW-DF2": 5.21, "r²SCAN+rVV10": 5.8, "optB88-vdW": 5.23, "RPBE": 7.11}, "in_rev-vdW-DF2": {"copies_by_their_bonds": {"C to 1 Al and 1 Rh; C to 1 Rh (×2)": 4}, "bonds_to_the_slab_Å": {"C–Al": "2.50", "C–Rh": "2.27 to 2.42"}, "to_the_nearest_other_copy_Å": "3.24", "mean_bader_charge_e": -0.47, "work_function_eV": 4.19, "largest_move_of_a_slab_atom_Å": 0.15, "structure_Å": "C 2.53 7.70 2.33; C 3.89 7.92 1.89; C 4.20 9.34 2.11; C 3.07 9.89 2.81; C 2.08 8.93 2.93; C 0.75 4.45 2.11; C 0.43 3.04 1.89; C -0.92 2.82 2.33; C -1.37 4.04 2.93; C -0.38 5.00 2.81; C 5.91 3.46 1.89; C 5.67 4.81 2.33; C 4.36 4.83 2.93; C 3.79 3.58 2.81; C 4.68 2.70 2.11; C -2.54 9.71 2.93; C -3.12 8.46 2.81; C -2.22 7.58 2.11; C -0.99 8.34 1.89; C -1.23 9.70 2.33"}}, {"copies": 5, "per_nm²": 4.9, "each_further_copy_eV": {"rev-vdW-DF2": 9.22, "r²SCAN+rVV10": 10.18, "optB88-vdW": 8.82, "RPBE": 10.86, "range": "2.04 eV, 21% of their mean size (1.36 eV without RPBE)", "signs": "agree"}, "mean_of_all_copies_eV": {"rev-vdW-DF2": 6.01, "r²SCAN+rVV10": 6.68, "optB88-vdW": 5.95, "RPBE": 7.86}, "in_rev-vdW-DF2": {"copies_by_their_bonds": {"C to 1 Al; C to 1 Rh": 1, "C to 1 Rh": 1, "C to 1 Al": 1, "C to 1 Al and 1 Rh; H to 1 Rh": 1, "C to 1 Rh; H to 1 Rh": 1}, "bonds_to_the_slab_Å": {"C–Al": "2.11 to 2.40", "C–Rh": "2.25 to 2.42", "H–Rh": "1.94"}, "to_the_nearest_other_copy_Å": "2.89 to 3.12", "mean_bader_charge_e": -0.44, "work_function_eV": 4.51, "largest_move_of_a_slab_atom_Å": 0.18, "structure_Å": "C 10.68 2.26 2.74; C 9.62 1.52 2.14; C 10.05 0.14 2.12; C 11.36 0.08 2.66; C 11.73 1.39 3.04; C 3.56 3.59 2.72; C 4.26 4.15 3.76; C 5.51 3.46 3.90; C 5.58 2.48 2.95; C 4.34 2.48 2.16; C 1.35 5.87 3.52; C 0.56 5.80 2.38; C -0.03 7.11 2.15; C 0.44 7.94 3.23; C 1.25 7.18 4.06; C 7.96 6.39 3.81; C 7.19 6.55 2.67; C 7.18 5.30 1.92; C 8.06 4.42 2.67; C 8.51 5.08 3.80; C 3.09 9.23 2.46; C 3.86 9.36 3.61; C 4.58 8.15 3.80; C 4.27 7.27 2.77; C 3.31 7.90 1.90"}}, {"copies": 6, "per_nm²": 5.9, "each_further_copy_eV": {"rev-vdW-DF2": 8.77, "r²SCAN+rVV10": 9.72, "optB88-vdW": 8.68, "RPBE": 11.06, "range": "2.38 eV, 25% of their mean size (1.04 eV without RPBE)", "signs": "agree"}, "mean_of_all_copies_eV": {"rev-vdW-DF2": 6.47, "r²SCAN+rVV10": 7.19, "optB88-vdW": 6.4, "RPBE": 8.39}, "in_rev-vdW-DF2": {"copies_by_their_bonds": {"C to 1 Al": 2, "C to 1 Rh; H to 1 Rh": 2, "C to 1 Rh": 2}, "bonds_to_the_slab_Å": {"C–Al": "2.22", "C–Rh": "2.22 to 2.37", "H–Rh": "1.98"}, "to_the_nearest_other_copy_Å": "2.82 to 2.95", "mean_bader_charge_e": -0.39, "work_function_eV": 4.27, "largest_move_of_a_slab_atom_Å": 0.21, "structure_Å": "C 10.91 -0.53 4.31; C 9.97 0.05 3.47; C 9.87 -0.71 2.26; C 10.74 -1.87 2.46; C 11.43 -1.68 3.67; C 5.17 3.32 3.13; C 6.07 2.94 4.12; C 6.78 1.80 3.67; C 6.31 1.46 2.41; C 5.27 2.41 2.02; C 1.99 4.71 2.94; C 0.92 5.17 2.07; C 0.37 6.34 2.74; C 1.05 6.54 3.93; C 2.04 5.51 4.06; C 9.19 4.35 4.31; C 8.25 4.93 3.47; C 8.15 4.17 2.26; C 9.02 3.01 2.46; C 9.70 3.20 3.68; C 3.45 8.20 3.13; C 4.35 7.82 4.12; C 5.05 6.68 3.68; C 4.59 6.35 2.41; C 3.55 7.29 2.02; C 3.72 -0.17 2.94; C 2.65 0.28 2.07; C 2.10 1.46 2.74; C 2.78 1.66 3.93; C 3.76 0.63 4.06"}}], "denser_layers": "The search stopped once further copies bound over 3.5 eV more weakly than a lone one on PET-MAD. Beyond 4 in the cell further copies bind over 3.5 eV more weakly than a lone one in rev-vdW-DF2, so those rows are forced packings. A real layer may saturate well before that.", "unevenness": "In rev-vdW-DF2 these counts lie above patches of a thinner and a denser layer: 5 (0.22 eV a cell). Either the copies gather into islands, or the cell or the search missed a lower arrangement.", "lower_structures": ["In rev-vdW-DF2, with 5 in the cell, a start in which a copy rose out of contact with the slab ended 1.32 eV a cell lower, so that layer is at best metastable."], "whether_the_methods_agree_on_further_copies": {"margin_eV": 0.05, "on_each_member's_sign": {"agree": 6, "disagree": 0}, "on_each_pair's_order": {"agree": 13, "disagree": 2}}, "run_times": ["a search for a fragment's layers with the learned potential PET-MAD (124 atoms): 3,117 s on 16 vCPUs (AMD EPYC).", "anneals by molecular dynamics, and relaxations with a learned potential, and not DFT, 6 runs (74 to 124 atoms): 39 to 72 s each on one shared H100.", "relaxations with a learned potential, and not DFT, 6 runs (74 to 124 atoms): 1 to 3 s each on one shared H100.", "rev-vdW-DF2 relaxation of a slab in our DFT code, 29 runs (64 to 124 atoms): 21 to 2,252 s each on 16 vCPUs (AMD EPYC, Intel Xeon).", "rev-vdW-DF2 single point on a slab in our DFT code, with a search for lower electronic states, 8 runs (64 to 124 atoms): 12 to 634 s each on 16 vCPUs (AMD EPYC, Intel Xeon).", "r²SCAN+rVV10 single point on a slab in our DFT code, with a search for lower electronic states, 7 runs (64 to 124 atoms): 72 to 234 s each on 16 vCPUs (AMD EPYC, Intel Xeon).", "optB88-vdW single point on a slab in our DFT code, with a search for lower electronic states, 7 runs (64 to 124 atoms): 21 to 107 s each on 16 vCPUs (AMD EPYC, Intel Xeon).", "RPBE single point on a slab in our DFT code, with a search for lower electronic states, 7 runs (64 to 124 atoms): 18 to 58 s each on 16 vCPUs (AMD EPYC, Intel Xeon)."]}